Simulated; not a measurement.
{"formula": "Rb4Ge(P2Se6)2", "space_group": "Pca2_1", "property": "relaxed structure and ground state", "method": {"name": "r²SCAN", "program": "dft", "in_general": "The crystal is relaxed with density functional theory in a plane-wave PAW code, using r²SCAN, a meta-GGA functional, with spin. DFT starts from a learned potential's guess (PET-MAD or PET-OMat) where that lies near the starting structure, and from the starting structure too where the guess goes far. A few collinear magnetic orders are tried wherever a moment survives, and the relaxation keeps the starting symmetry unless such an order lowers it. All this is at 0 K, for perfectly ordered crystals, without zero-point energy, spin–orbit coupling, a Hubbard U or long-range dispersion forces."}, "values": {"volume_Å3_per_atom": 31.63, "density_g_per_cm3": 3.71, "formation_energy_eV_per_atom": -0.668, "cohesive_energy_eV_per_atom": 3.08, "band_gap_eV": 1.81, "least_direct_gap_eV": 1.81, "magnetic_order": "none"}, "structure": {"cell": {"a": 14.485, "b": 7.455, "c": 24.608}, "sites": [["Rb", "4a", 0.0337, 0.2049, 0], ["Rb", "4a", 0.1249, 0.314, 0.3998], ["Rb", "4a", 0.1663, 0.7062, 0.1229], ["Rb", "4a", 0.1745, 0.6844, 0.774], ["Ge", "4a", 0.0777, 0.1567, 0.6929], ["P", "4a", 0.0509, 0.751, 0.3045], ["P", "4a", 0.0926, 0.1933, 0.8401], ["P", "4a", 0.1043, 0.3583, 0.5614], ["P", "4a", 0.2083, 0.1347, 0.5765], ["Se", "4a", 0.0138, 0.7359, 0.0174], ["Se", "4a", 0.0563, 0.9613, 0.2355], ["Se", "4a", 0.0599, 0.4889, 0.2684], ["Se", "4a", 0.0626, 0.441, 0.6488], ["Se", "4a", 0.091, 0.9392, 0.8795], ["Se", "4a", 0.1137, 0.9384, 0.6261], ["Se", "4a", 0.1306, 0.4233, 0.8873], ["Se", "4a", 0.15, 0.8199, 0.3647], ["Se", "4a", 0.1819, 0.2238, 0.1283], ["Se", "4a", 0.1772, 0.5792, 0.526], ["Se", "4a", 0.1885, 0.1929, 0.7633], ["Se", "4a", 0.241, 0.0168, 0.5004]], "relaxed_in": "r²SCAN", "starting_structure": "a measured one from the Crystallography Open Database", "before_relaxation": {"space_group": "Pca2_1", "cell": {"a": 14.188, "b": 7.357, "c": 24.291}, "sites": [["Rb", "4a", 0.0294, 0.2111, 0], ["Rb", "4a", 0.1237, 0.3074, 0.3995], ["Rb", "4a", 0.1662, 0.6952, 0.1264], ["Rb", "4a", 0.1766, 0.6883, 0.7736], ["Ge", "4a", 0.08, 0.1574, 0.6939], ["P", "4a", 0.0488, 0.7488, 0.3057], ["P", "4a", 0.096, 0.1982, 0.841], ["P", "4a", 0.108, 0.3542, 0.5614], ["P", "4a", 0.2109, 0.1284, 0.5774], ["Se", "4a", 0.0144, 0.7388, 0.0187], ["Se", "4a", 0.0558, 0.9624, 0.2372], ["Se", "4a", 0.0603, 0.4869, 0.2678], ["Se", "4a", 0.0669, 0.4436, 0.649], ["Se", "4a", 0.0948, 0.941, 0.881], ["Se", "4a", 0.1139, 0.9334, 0.6271], ["Se", "4a", 0.1322, 0.4314, 0.8887], ["Se", "4a", 0.1488, 0.8162, 0.3677], ["Se", "4a", 0.1784, 0.2152, 0.1311], ["Se", "4a", 0.1843, 0.5721, 0.5247], ["Se", "4a", 0.1934, 0.1947, 0.7644], ["Se", "4a", 0.2451, 0.0124, 0.5003]]}}, "measured": ["The calculation began from the structure of COD 4119042 (Morris et al., Journal of the American Chemical Society, 2012, doi:10.1021/ja309386e)."], "notes_on_the_results": {"notes": ["Relaxed Rb₄Ge(P₂Se₆)₂: space group Pca2_1, 84 atoms in the primitive cell, 31.63 Å³ per atom, 3.71 g/cm³", "Neighbours: Rb1 has 10 Se at 3.51 to 4.31 Å [1 more Se at 4.72 Å]. Rb2 and Rb4 have 9 Se at 3.44 to 4.20 Å [1 more Se at 4.36 to 4.40 Å]. Rb3 has 9 Se at 3.42 to 4.22 Å and 1 Ge at 4.06 Å [1 more Se at 4.44 Å]. Ge has 4 Se (1 at 2.37, 2 at 2.38 and 1 at 2.39 Å) [GeSe₄ tetrahedron, angles 103 to 117°]. P1, P2, P3 and P4 have 3 Se at 2.12 to 2.35 Å and 1 P at 2.28 to 2.29 Å. Se1 and Se7 have 1 P at 2.14 Å and 4 Rb (3 at 3.42 to 3.65 and 1 at 3.99 to 4.20 Å). Se2 has 1 P at 2.31 Å, 1 Ge at 2.38 Å (P–Se–Ge 93°) and 1 Rb at 3.72 Å. Se3 has 1 P at 2.15 Å and 4 Rb (2 at 3.61 to 3.64 and 2 at 4.12 to 4.22 Å). Se4 and Se11 have 1 P at 2.32 to 2.34 Å, 1 Ge at 2.38 to 2.39 Å (P–Se–Ge 99 to 101°) and 2 Rb at 3.55 to 3.93 Å. Se5, Se9 and Se10 have 1 P at 2.13 to 2.14 Å and 3 Rb at 3.42 to 3.87 Å. Se6 has 1 P at 2.35 Å, 1 Ge at 2.37 Å (P–Se–Ge 93°) and 3 Rb (1 at 3.63, 1 at 3.92 and 1 at 4.20 Å). Se8 has 1 P at 2.13 Å and 4 Rb at 3.53 to 4.27 Å. Se12 has 1 P at 2.12 Å and 2 Rb at 3.55 and 3.72 Å. The shortest Rb–P distance is 3.85 Å.", "DFT ends in this structure both from the starting structure and from a learned potential's guess.", "Formation energy: −0.668 eV per atom, from bcc Rb (space group Im-3m), Ge (space group Fd-3m), black P (space group Cmce; measured enthalpies usually start from red P or else from white P, which lies higher) and trigonal Se (space group P3_121).", "Magnetism: no moments survive from a start with parallel spins.", "Band gap (r²SCAN): 1.81 eV, direct, at a point near k = (0, 0.27, 0). The valence bands are as high at Γ, to within 0.01 eV. Here k is in the reciprocal axes of the conventional cell."]}, "run_times": {"this_calculation": ["The learned potential PET-MAD, first guess at the structure, which DFT may not use (84 atoms): 20 s on 4 vCPUs (AMD EPYC).", "r²SCAN single point, 3 runs (84 atoms): from 94 s (6 k-points, spin-polarised) to 4.5 min (16 k-points) on 16 vCPUs, summing to 7.7 min.", "r²SCAN relaxation, 2 runs (84 atoms): 3.1 min (4 k-points, 7 steps) and 4.4 min (6 k-points, 8 steps) on 16 vCPUs (Intel Xeon).", "r²SCAN single point with band energies, 3 runs (84 atoms, 6 k-points): from 3.1 min (bands at 20 k-points) to 6.7 min (bands at 49 k-points) on 16 vCPUs (AMD EPYC), summing to 16 min.", "Together these used 8.3 vCPU-hours."]}}